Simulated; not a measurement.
{"formula": "Sc7Pd2TeSe", "space_group": "Imm2", "property": "relaxed structure and formation energy", "method": {"name": "r²SCAN", "program": "dft", "known_error": "On alloys and other crystals with few anions or none in our tests, it missed measured formation enthalpies by 0.05 eV per atom and volumes by 1.5% on average. Its competing phases and elements may have used any of our builds. Put on one zero, their energies agreed within 0.13 meV per atom in nine of ten, but about one magnetic run in fifty ended in another state."}, "notes": ["A learned potential took the relaxation's first steps, and DFT finished it. No distortion of lower symmetry was looked for, except any that an order of spins or orbitals brings, so the crystal may be unstable against one.", "The values with spin–orbit coupling rest on a further run, with no atom moved. All the others leave it out.", "The hull is built from a list of measured and predicted phases of these elements, in the same method. Most of those were relaxed by a learned potential and then loosely by DFT, which in a few left the potential's cell as it was.", "In our tests the cohesive energies of 22 transition metals missed by 0.4 eV per atom on average, and a compound carries its elements' errors in proportion.", "The states at the Fermi level are averaged over about 0.1 eV.", "A label such as Sc1 counts that element's sites, in the structure's order.", "Our list of phases has no other structure of this formula, so none was compared."], "values": {"formation_energy_eV_per_atom": -0.924, "energy_above_hull_meV_per_atom": 25, "cohesive_energy_eV_per_atom": 4.67, "band_gap_eV": 0.0, "states_at_fermi_level_per_eV_per_atom": 0.84, "unenhanced_sommerfeld_coefficient_mJ_per_K2_per_mol_of_atoms": 1.98, "density_g_per_cm3": 5.13, "volume_Å3_per_atom": 21.61, "magnetic_order": "none", "formation_energy_with_spin_orbit_eV_per_atom": -0.921, "band_gap_with_spin_orbit_eV": 0.0, "states_at_fermi_level_with_spin_orbit_per_eV_per_atom": 0.84, "dimensions_of_bonding": 3, "is_polar": true, "nearest_neighbours_Å": {"Sc–Pd": 2.66, "Sc–Se": 2.83, "Sc–Te": 2.9}, "neighbours": {"Sc1": "2 Se at 2.89 Å, 1 Te at 3.08 Å, 10 Sc (4 at 3.32, 4 at 3.55 and 2 at 3.72 Å) and 2 Pd at 3.51 Å", "Sc2": "2 Pd at 2.72 Å, 2 Se at 2.88 Å, 1 Te at 2.90 Å and 5 Sc at 3.22 to 3.55 Å", "Sc3": "3 Pd (2 at 2.66 and 1 at 3.01 Å), 1 Se at 2.83 Å and 8 Sc at 3.22 to 3.46 Å", "Sc4": "3 Pd (2 at 2.77 and 1 at 3.34 Å), 2 Te at 2.94 Å and 6 Sc (1 at 3.24, 2 at 3.37 and 3 at 3.55 Å)", "Pd": "9 Sc at 2.66 to 3.51 Å", "Te": "7 Sc (2 at 2.90, 4 at 2.94 and 1 at 3.08 Å)", "Se": "8 Sc (2 at 2.83, 4 at 2.88 and 2 at 2.89 Å)"}, "shortest_distances_of_other_pairs_Å": {"Pd–Pd": 3.72}, "lowest_mixture_of_other_formulas": [{"formula": "Sc2Pd", "space_group": "Fd-3m", "share_of_atoms": 0.477, "formation_energy_eV_per_atom": -0.662, "structure_is_from": "the Materials Project"}, {"formula": "Sc6PdSe2", "space_group": "Pnma", "share_of_atoms": 0.204, "formation_energy_eV_per_atom": -1.043, "structure_is_by_analogy": true}, {"formula": "Sc2TeSe", "space_group": "P6_3/mmc", "share_of_atoms": 0.182, "formation_energy_eV_per_atom": -1.611, "structure_is_by_analogy": true}, {"formula": "Sc2Te", "space_group": "Pnma", "share_of_atoms": 0.136, "formation_energy_eV_per_atom": -0.924, "structure_is_from": "the Materials Project"}], "energy_above_that_mixture_meV_per_atom": 25}, "structure": {"cell": {"a": 3.725, "b": 14.339, "c": 8.903}, "sites": [["Sc", "2a", 0, 0, 0], ["Sc", "4d", 0, 0.1227, 0.3944], ["Sc", "4d", 0, 0.3214, 0.6139], ["Sc", "4d", 0, 0.3542, 0.254], ["Pd", "4d", 0, 0.2407, 0.9259], ["Te", "2a", 0, 0, 0.654], ["Se", "2b", 0, 0.5, 0.7478]], "relaxed_in": "r²SCAN", "before_relaxation": {"source": "a calculated one, made by putting other elements into a structure from the Materials Project or the Crystallography Open Database and relaxing it with the learned potential PET-OMat", "space_group": "Imm2", "cell": {"a": 3.74, "b": 14.414, "c": 8.915}, "sites": [["Sc", "2a", 0, 0, 0], ["Sc", "4d", 0, 0.1221, 0.3963], ["Sc", "4d", 0, 0.3208, 0.615], ["Sc", "4d", 0, 0.3537, 0.25], ["Pd", "4d", 0, 0.24, 0.9242], ["Te", "2a", 0, 0, 0.6559], ["Se", "2b", 0, 0.5, 0.7477]]}}, "notes_on_the_results": {"notes": ["Through its 0 to 2 Te and 0 to 2 Se, each Sc shares a face with 0 to 1 Sc, edges with 0 to 2 Sc, and corners with 7 to 16 Sc (Sc–Se/Te–Sc 69 to 145°). That count leaves out Pd.", "The formation energy is relative to hcp Sc (ferromagnetic in r²SCAN, unlike the real metal; the moments lower that metal by about 40 meV per Sc atom), fcc Pd (ferromagnetic in r²SCAN, unlike the real metal; the moments lower that metal by about 10 meV per Pd atom), trigonal Te and trigonal Se.", "No lower state came from starting with parallel or opposed spins. The first, coarse run had moments, which died in the relaxation."]}, "run_times": {"relaxation_and_ground_state": ["The learned potential PET-MAD, first guess at the structure, which DFT may not use (11 atoms): 10 s on 4 vCPUs (Intel Xeon).", "r²SCAN single point, 16 runs (11 atoms): from 19 s (144 k-points, light settings) to 75 s (144 k-points, spin-polarised, light settings) on 4 vCPUs (AMD EPYC), summing to 14 min.", "r²SCAN single point, 6 runs: from 17 s (11 atoms, 432 k-points) to 58 s (22 atoms, 72 k-points, spin-polarised, light settings) on 16 vCPUs (AMD EPYC), summing to 2.8 min.", "r²SCAN relaxation, 2 runs (11 atoms, 192 k-points, spin-polarised, 5 steps): 55 to 56 s each on 16 vCPUs (AMD EPYC).", "r²SCAN single point with band energies (11 atoms, 216 k-points, bands at 166 k-points): 30 s on 16 vCPUs (AMD EPYC).", "r²SCAN single point with density of states (11 atoms, 96 k-points, 768-point k-mesh for the density of states): 15 s on 16 vCPUs (AMD EPYC).", "r²SCAN+SOC single point with density of states (11 atoms, 96 k-points, 768-point k-mesh for the density of states): 51 s on 16 vCPUs (AMD EPYC).", "Together these used 2.6 vCPU-hours."]}}